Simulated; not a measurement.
{"formula": "C6H4N2O5", "space_group": "P2_12_12_1", "property": "relaxed structure and formation energy", "method": {"name": "r²SCAN+rVV10", "program": "dft", "known_error": "On molecular and organic crystals with hydrogen in our tests, none with a Hubbard U, it put 14 formation energies 0.1 eV per atom below their measured enthalpies, and made volumes 5% too small, on average. Its competing phases and elements may have used any of our builds. Put on one zero, their energies agreed within 0.13 meV per atom in nine of ten, but about one magnetic run in fifty ended in another state."}, "notes": ["The hull is built from a list of measured and predicted phases of these elements, in the same method. Most of those were relaxed by a learned potential and then loosely by DFT, which in a few left the potential's cell as it was.", "The formation energy leaves out zero-point energy, which matters with so much hydrogen.", "The cohesive energy is relative to free atoms, and not to free molecules.", "An organic compound can lie far above the hull and still keep, since its bonds change only over high barriers.", "The groups are judged by their atoms' distances, and leave out bonds to metals.", "A label such as C1 counts that element's sites, in the structure's order.", "The formation energy is relative to graphite, H₂ molecules, O₂ molecules and N₂ molecules.", "Our list of phases has no other structure of this formula, so none was compared.", "In a crystal of molecules, the gap in r²SCAN+rVV10 was typically 35 to 45% narrower than by G₀W₀ in our tests."], "structure": {"cell": {"a": 4.954, "b": 6.158, "c": 22.24}, "sites": [["C", "4a", 0.0391, 0.1658, 0.3842], ["C", "4a", 0.0332, 0.8652, 0.0914], ["C", "4a", 0.1002, 0.1027, 0.6629], ["C", "4a", 0.11, 0.5868, 0.1633], ["C", "4a", 0.17, 0.2996, 0.687], ["C", "4a", 0.2446, 0.0154, 0.6141], ["H", "4a", 0.0694, 0.5109, 0.82], ["H", "4a", 0.0575, 0.3672, 0.7241], ["H", "4a", 0.2075, 0.0757, 0.4024], ["H", "4a", 0.2688, 0.7921, 0.5565], ["O", "4a", 0.0525, 0.6199, 0.4817], ["O", "4a", 0.1627, 0.8267, 0.5928], ["O", "4a", 0.1703, 0.7906, 0.3288], ["O", "4a", 0.1762, 0.3085, 0.2304], ["O", "4a", 0.1743, 0.6524, 0.9737], ["N", "4a", 0.0337, 0.382, 0.1901], ["N", "4a", 0.1256, 0.4474, 0.4575]], "relaxed_in": "r²SCAN+rVV10", "before_relaxation": {"source": "a measured one from the Crystallography Open Database", "space_group": "P2_12_12_1", "cell": {"a": 5.168, "b": 6.106, "c": 23.24}, "sites": [["C", "4a", 0.0074, 0.1769, 0.3832], ["C", "4a", 0.0704, 0.8729, 0.0911], ["C", "4a", 0.0859, 0.0948, 0.6603], ["C", "4a", 0.1272, 0.6028, 0.1636], ["C", "4a", 0.1627, 0.2856, 0.6856], ["C", "4a", 0.2168, 0.0105, 0.6127], ["H", "4a", 0.057, 0.513, 0.828], ["H", "4a", 0.071, 0.34, 0.719], ["H", "4a", 0.182, 0.103, 0.397], ["H", "4a", 0.196, 0.787, 0.555], ["O", "4a", 0.0032, 0.6194, 0.4814], ["O", "4a", 0.1291, 0.8223, 0.5914], ["O", "4a", 0.1494, 0.812, 0.3259], ["O", "4a", 0.1755, 0.3263, 0.2306], ["O", "4a", 0.2379, 0.6509, 0.9736], ["N", "4a", 0.0439, 0.4, 0.1913], ["N", "4a", 0.0773, 0.4508, 0.4575]]}}, "values": {"formation_energy_eV_per_atom": -0.222, "energy_above_hull_meV_per_atom": 557, "cohesive_energy_eV_per_atom": 4.89, "band_gap_eV": 2.42, "gap_is_direct": false, "least_direct_gap_eV": 2.48, "density_g_per_cm3": 1.8, "volume_Å3_per_atom": 9.98, "magnetic_order": "none", "covalent_groups_of_non_metals_per_formula_unit": {"C6H4N2O5": 1}, "dimensions_of_bonding": 0, "is_polar": false, "nearest_neighbours_Å": {"H–O": 0.99, "C–H": 1.08, "O–N": 1.22, "C–O": 1.32, "C–C": 1.37}, "neighbours": {"C1, C3 and C5": "1 H at 1.08 Å and 2 C at 1.37 to 1.41 Å (C–C–C 118 to 121°)", "C2 and C4": "2 C at 1.38 to 1.42 Å and 1 N at 1.43 to 1.45 Å", "C6": "1 O at 1.32 Å and 2 C at 1.41 and 1.42 Å", "H1, H2 and H3": "1 C at 1.08 Å", "H4": "1 O at 0.99 Å, facing 1 O at 1.73 Å (O–H···O 140°)", "O1, O3, O4 and O5": "1 N at 1.22 to 1.24 Å", "O2": "1 H at 0.99 Å and 1 C at 1.32 Å", "N1 and N2": "2 O at 1.22 to 1.24 Å (123 to 124° apart) and 1 C at 1.43 to 1.45 Å"}, "lowest_mixture_of_other_formulas": [{"formula": "C3H3O3N3", "space_group": "C2/c", "share_of_atoms": 0.353, "formation_energy_eV_per_atom": -0.711, "structure_is_from": "the Materials Project"}, {"formula": "NH4HCO3", "space_group": "Pccn", "share_of_atoms": 0.294, "formation_energy_eV_per_atom": -0.965, "structure_is_from": "the Materials Project"}, {"formula": "CO2", "space_group": "Pa-3", "share_of_atoms": 0.176, "formation_energy_eV_per_atom": -1.384, "structure_is_from": "the Materials Project"}, {"formula": "C", "share_of_atoms": 0.176}], "energy_above_that_mixture_meV_per_atom": 557}, "measured": ["Measured at an unlisted temperature: a = 5.168 Å, b = 6.106 Å and c = 23.240 Å (Kagawa et al., Acta Crystallographica B, 1976; COD 5000142). The relaxed volume is 7.5% smaller. In the measured cell, the relaxed fractional coordinates put the farthest atom 0.38 Å from its measured place.", "Measured: volume 10.78 Å³/atom (diffraction).", "Measured: volume 10.62 Å³/atom (293 K, diffraction)."], "notes_on_the_results": {"notes": ["DFT reaches this structure both by itself and after a learned potential has taken the relaxation's first steps. No distortion of lower symmetry was looked for, except any that an order of spins or orbitals brings, so the crystal may be unstable against one.", "Its volume ends 7% smaller than in the measured structure from which it began. The calculation leaves out thermal and zero-point expansion.", "The strongest bonds, judged by their lengths, form separate C₆H₄O₅N₂ groups, and the shortest contact between those is H–O at 2.24 Å. Between atoms other than H it is O–N at 2.80 Å.", "No moments survive from a start with parallel spins.", "The band gap is indirect, from the zone-boundary point k = (0.5, 0, 0) to a point near k = (0.19, 0.28, 0). The least direct gap lies at a point near k = (0.38, 0, 0). Here k is in the reciprocal axes of the conventional cell."]}, "run_times": {"relaxation_and_ground_state": ["The learned potential PET-MAD, first guess at the structure, which DFT may not use (68 atoms): 27 s on 4 vCPUs (Intel Xeon).", "r²SCAN+rVV10 single point, 2 runs (68 atoms, 18 k-points, spin-polarised): 30 to 32 s each on 16 vCPUs (Intel Xeon).", "r²SCAN+rVV10 relaxation, 4 runs (68 atoms): from 14 s (12 k-points, 9 steps) to 97 s (18 k-points, 13 steps) on 16 vCPUs, summing to 3.1 min.", "r²SCAN+rVV10 single point with band energies, 4 runs (68 atoms, 18 k-points): from 11 s (bands at 14 k-points) to 53 s (bands at 59 k-points) on 16 vCPUs, summing to 1.8 min.", "Together these used 97 vCPU-minutes."]}}